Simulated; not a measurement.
{"formula": "TaFe2", "space_group": "P6_3/mmc", "property": "relaxed structure and ground state", "method": {"name": "RPBE", "program": "dft", "in_general": "The crystal is relaxed with density functional theory in a plane-wave PAW code, using RPBE, a GGA functional, with spin. DFT starts from a learned potential's guess (PET-MAD or PET-OMat) where that lies near the starting structure, and from the starting structure too where the guess goes far. A few collinear magnetic orders are tried wherever a moment survives, and the relaxation keeps the starting symmetry unless such an order lowers it. All this is at 0 K, for perfectly ordered crystals, without zero-point energy, spin–orbit coupling, a Hubbard U or long-range dispersion forces."}, "caution": "Some of these results are doubtful; see the notes after them.", "structure": {"cell": {"a": 4.824, "c": 7.952}, "sites": [["Ta", "4f", "1/3", "2/3", 0.0633], ["Fe", "2a", 0, 0, 0], ["Fe", "6h", 0.8306, 0.6612, 0.25]], "relaxed_in": "RPBE", "starting_structure": "a calculated one from the Materials Project", "before_relaxation": {"space_group": "P6_3/mmc", "cell": {"a": 4.865, "c": 7.906}, "sites": [["Ta", "4f", "1/3", "2/3", 0.0577], ["Fe", "2a", 0, 0, 0], ["Fe", "6h", 0.8307, 0.6614, 0.25]]}}, "values": {"volume_Å3_per_atom": 13.36, "density_g_per_cm3": 12.13, "formation_energy_eV_per_atom": -0.189, "band_gap_eV": 0.0, "magnetic_order": "ferrimagnetic", "net_spin_moment_μB_per_formula_unit": 0.98, "largest_atomic_spin_moment_μB": 1.74}, "notes_on_the_results": {"notes": ["Relaxed TaFe₂: space group P6_3/mmc, 12 atoms in the primitive cell, 13.36 Å³ per atom, 12.13 g/cm³", "Neighbours: Ta has 12 Fe (9 at 2.83 and 3 at 2.84 Å) and 4 Ta (3 at 2.96 and 1 at 2.97 Å). Fe1 has 6 Fe at 2.44 Å and 6 Ta at 2.83 Å [icosahedron]. Fe2 has 6 Fe (2 at 2.37, 2 at 2.44 and 2 at 2.45 Å) and 6 Ta (4 at 2.83 and 2 at 2.84 Å) [icosahedron].", "Formation energy: −0.189 eV per atom, from bcc Ta (space group Im-3m) and ferromagnetic bcc Fe (space group Im-3m).", "Magnetism: undecided, since the lowest states are too close to rank with confidence. One has opposed spins and no net moment, and the results here are for another, which is ferrimagnetic, with a net moment of 0.98 μB per formula unit (μ₀M = 0.286 T). Spins are parallel out to 2.37 Å, and opposed in half of the Fe1–Fe2 pairs at 2.44 Å and in none of the Fe2–Fe2 pairs at 2.45 Å. The moments within atomic spheres, whose radii are about 0.4 of each atom's shortest bond and so grow with it, are Ta 0.02 and −0.14; Fe1 1.64; Fe2 1.74 and −1.38 μB.", "This is the lowest state found from 33 collinear starts. On the structure relaxed from parallel spins, rougher runs with fewer k-points give the states these energies in meV per Fe, by the share of pairs that are opposed: this order (half of Fe1–Fe2 at 2.43 Å, none of Fe1–Fe1 at 3.95 Å and half of Fe2–Fe2 at 4.20 Å), −5.3; 1/4 of Fe1–Fe2 at 2.43 Å, half of Fe1–Fe1 at 3.95 Å and 1/4 of Fe2–Fe2 at 4.20 Å, −2.8; half of Fe1–Fe2 at 2.43 Å, all of Fe1–Fe1 at 3.95 Å and half of Fe2–Fe2 at 4.20 Å, −1.6; parallel, 0. With each relaxed and with the full k-points, this state lies 9.3 meV per Fe below parallel spins. The list leaves out further states, from +10.2 up.", "By our own fit to the orders' energies, the couplings compete. So a non-collinear order, which this search leaves out, is likely to be lower.", "This order shifts atoms by up to 0.02 Å, which is averaged out in the structure above.", "Band gap (RPBE): none, so it is a metal. The density of states at the Fermi level, averaged over about 0.1 eV, is 1.10 per eV per atom. Its spin polarisation is 2%, in favour of the majority spin."]}, "run_times": {"this_calculation": ["RPBE single point, 15 runs (12 atoms): from 5 s (320 k-points, light settings) to 38 s (320 k-points, spin-polarised, light settings) on 4 vCPUs (AMD EPYC), summing to 3.7 min.", "RPBE single point, 6 runs (spin-polarised): from 10 s (24 atoms, 120 k-points, light settings) to 29 s (24 atoms, 192 k-points, light settings) on 16 vCPUs, summing to 1.8 min.", "RPBE relaxation, 6 runs (spin-polarised): from 14 s (12 atoms, 320 k-points, 6 steps) to 29 s (12 atoms, 256 k-points, 4 steps) on 16 vCPUs, summing to 2.5 min.", "RPBE single point, 17 runs (spin-polarised, light settings): from 29 s to 7.7 min (both of those: 24 atoms, 160 k-points) on 16 vCPUs, summing to 47 min.", "RPBE single point, 5 runs (12 atoms, spin-polarised, light settings): from 14 s (245 k-points) to 1.9 min (320 k-points) on 4 vCPUs (AMD EPYC), summing to 4.4 min.", "RPBE single point (12 atoms, 320 k-points, spin-polarised, light settings): 5.1 min on 32 vCPUs (AMD EPYC).", "RPBE single point, with its SCF unconverged, 3 runs (12 atoms, 320 k-points, spin-polarised, light settings): 4.6 to 6.9 min each on 4 vCPUs (AMD EPYC), summing to 17 min.", "RPBE relaxation, with its SCF unconverged (12 atoms, 320 k-points, spin-polarised, 1 step): 2.1 min on 16 vCPUs (AMD EPYC).", "RPBE relaxation (12 atoms, 320 k-points, spin-polarised, 7 steps): 12 min on 16 vCPUs (Intel Xeon).", "RPBE single point with band energies (12 atoms, 700 k-points, bands at 138 k-points, spin-polarised): 22 s on 16 vCPUs (AMD EPYC).", "Together these used 22 vCPU-hours."]}}